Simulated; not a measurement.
{"formula": "AgSiF5", "space_group": "C2/c", "property": "band gap under pressure", "method": {"name": "r²SCAN, from cells of slightly less and more volume with the shape and atoms relaxed, at 0 K", "program": "dft", "known_error": "In our tests of r²SCAN on nine mostly stiff crystals without moments, the gap's dE/d ln V was on average 1.0 eV from the measured one and its dE/dP 7 meV per GPa, though a soft crystal's error per GPa can be many times that."}, "notes": ["The remaining notes are on the crystal's structure and ground state.", "r²SCAN puts Cu's and Ag's filled d levels too high, so such a compound's gap is typically 1 to 2 eV too narrow, and can close."], "caution": "Some of these results are doubtful; see the notes after them.", "structure": {"cell": {"a": 8.318, "b": 9.614, "c": 6.024, "beta": 126.26}, "sites": [["Ag", "4e", 0, 0.1259, 0.25], ["Si", "4c", 0.25, 0.25, 0], ["F", "4e", 0, 0.6926, 0.25], ["F", "8f", 0.1702, 0.095, 0.0164], ["F", "8f", 0.236, 0.3051, 0.2495]], "relaxed_in": "r²SCAN", "starting_structure": "a calculated one from the Alexandria database"}, "values": {"gap_slope_with_pressure_meV_per_GPa": 2.2, "gap_slope_with_log_volume_eV": -0.08, "least_direct_gap_slope_with_log_volume_eV": -0.79, "hydrostatic_bulk_modulus_GPa": 36.2}, "ground_state": {"method": "r²SCAN", "program": "dft", "energy_above_hull_meV_per_atom": 20, "band_gap_eV": 3.7, "magnetic_order": "none"}, "notes_on_the_results": {"notes": ["With 2% less and more volume (steps of 0.02 in ln V), and the shape and atoms relaxed, the pressure changes by +0.77 and −0.68 GPa, which is a bulk modulus of 36.2 GPa. Each 1% of volume changes a by 0.20%, b by 0.79% and c by 0.07%, and the angles too.", "The r²SCAN gap changes by +1 meV when squeezed and by −2 meV when stretched, so dE/d ln V is −0.08 eV and dE/dP is 2.2 meV per GPa.", "The least direct gap changes by +14 meV when squeezed and by −18 meV when stretched, so its dE/d ln V is −0.79 eV and its dE/dP is 21.8 meV per GPa.", "A slope of under 1 eV in the volume is within the method's error, so even its sign is unsure."]}, "run_times": {"this_property": ["r²SCAN relaxation in a fixed cell, 7 runs (14 atoms, 192 k-points): from 6 s (1 step) to 22 s (5 steps) on 16 vCPUs (AMD EPYC), summing to 1.7 min.", "r²SCAN single point with band energies, 3 runs (14 atoms, 48 k-points, bands at 62 k-points): 16 to 17 s each on 4 vCPUs (AMD EPYC), summing to 50 s.", "Together these used 31 vCPU-minutes."]}}